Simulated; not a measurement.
{"formula": "Ag3Cd4", "space_group": "Immm", "property": "orbital make-up of the electronic states", "method": {"name": "r²SCAN, with Löwdin's projections of the states", "program": "our DFT code", "known_error": "In our tests on 61 crystals, our DFT code and VASP agreed within 0.05 eV on a centre and 1 point on a share nine times in ten, but another choice of orbitals often changes a share by 10 to 60% of itself, and typically moves a centre by 0.1 eV, or by 0.3 for an early metal's d and 0.7 for a metal's p."}, "notes": ["Our DFT code projects the states on free atoms' orbitals, made orthogonal by Löwdin's method, and our own script averages over energy, so counts and shares are approximate.", "A shell's centre is the mean energy of the middle 80% of its filled states, over all its element's atoms, and its marks are the means around their 10% and 90% points. Its count includes its share of the bonds, so a formally empty shell has one too.", "In our tests against measurement (in arXiv:1505.05245 and arXiv:2007.11150), r²SCAN put the d states of Zn and Cd 1.6 to 3.2 eV too high.", "Energies are from the Fermi level, and states are counted down to −12 eV, or −17 for Cd 4d. A shell may have gaps between its marks, so its centre is a mean and needn't be a level. Weight in a distant band can pull a mark far out, and the centre too.", "Densities of states are of both spins, and are converged to about 5%, except beside narrow peaks and in dips. Those at the Fermi level are averaged over about 0.1 eV, so beside a steep edge they take in its tail."], "caution": "Some of these results are doubtful; see the notes after them.", "structure": {"cell": {"a": 3.207, "b": 3.683, "c": 22.577}, "sites": [["Ag", "2a", 0, 0, 0], ["Ag", "4i", 0, 0, 0.1404], ["Cd", "4i", 0, 0, 0.2894], ["Cd", "4i", 0, 0, 0.4299]], "relaxed_in": "r²SCAN", "starting_structure": "a calculated one from the Alexandria database"}, "values": {"filled_shells": {"Ag 4d": {"electrons_per_atom": 9.9, "centre_eV": -5.22, "lower_mark_eV": -6.0, "upper_mark_eV": -4.5}, "Cd 4d": {"electrons_per_atom": 10.0, "centre_eV": -9.51, "lower_mark_eV": -10.0, "upper_mark_eV": -9.0}}, "states_at_the_fermi_level_per_eV_per_atom": 0.24, "mean_states_per_eV_per_atom_in_ranges_from_the_fermi_level": {"−1.5 to 0 eV": 0.28, "−0.3 to 0 eV": 0.25, "0 to 0.3 eV": 0.23, "0 to 1.5 eV": 0.25}, "shares_at_the_fermi_level_percent": {"Ag 4d": 4, "Cd 4d": 1, "the rest": 95}, "states_at_the_fermi_level_per_eV_per_atom_of_its_element": {"Ag 4d": 0.025, "Cd 4d": 0.004}}, "ground_state": {"method": "r²SCAN", "program": "our DFT code", "energy_above_hull_meV_per_atom": 15, "magnetic_order": "none"}, "notes_on_the_results": {"notes": ["Within 1.5 eV of the Fermi level the density of states, per eV and atom and averaged over about 0.1 eV, is highest (0.30) at −1.40 eV. Within 1.5 eV of the Fermi level it is lowest (0.21) at +0.40 eV.", "The rest of the states lies in shells that aren't named, such as most elements' outer s, or in no orbital, as between the atoms. At the Fermi level it is so large that the named shells are a poor description. Most metals' empty p shells aren't projected on, so their neighbours' counts and shares take in part of that weight."]}, "run_times": {"this_property": ["Our DFT code, r²SCAN single point with density of states (7 atoms, 11×11×11 k-mesh, 21×21×21 k-mesh for the density of states): 90 s on 16 vCPUs (Intel Xeon)."]}}